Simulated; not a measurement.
{"material": "amorphous Ta₇₇Y₂₃ oxide", "nominal_atomic_percent": {"O": 69.42, "Ta": 23.55, "Y": 7.03}, "how_its_cells_were_made": "The learned potential PET-MAD-S 1.6 cooled 6 melts of about 98 atoms (starting temperature 4200 to 4400 K) at 93 to 98 K/ps, with its pressure corrected to DFT's, to 45% of their starting temperature, and then to 300 K in a few ps. VASP, in r²SCAN+rVV10 without spin, then relaxed each glass's atoms and volume at 0 K. Springs kept the hot anions from pairing. So fast a quench leaves more disorder than a real glass has, and the composition may really crystallise or unmix.", "cells": 6, "density": {"method": "The volume that VASP's r²SCAN+rVV10 gave after the learned potential's quench.", "known_error": "It was 4% from the measured density (root mean square) in 45 oxide glasses and dense films.", "g_per_cm3": 7.46}, "thermal_conductivity": {"method": "Calculated by the harmonic theory of Allen and Feldman, in r²SCAN+rVV10 without spin, by our plane-wave PAW DFT code. That relaxed each cell's atoms again at its volume, to 0.003 eV/Å, and found its force constants by perturbation theory, at 500 eV and Γ. They were interpolated to 4×4×4 wavevectors, with the long-ranged forces of the Born charges. A mode's diffusivity sums its couplings to the others by the heat flux, and we gave that sum's delta function a Gaussian's standard deviation of 1.1 meV, which is four spacings of the lower half of the modes. The modes have Bose–Einstein statistics, and the structure is frozen at every temperature. Anharmonicity, the long free paths of sound waves, any electrons' heat and a film's interfaces are left out.", "known_error": "It usually reads low, and it failed its check on films. For about 55 bulk oxide glasses at room temperature, it gave a median 0.8 of the measured value, and 0.65 to 1.1 for eight in ten. About a quarter of those were measured as diffusivities, which we multiplied by our own heat capacities. For 19 oxide and nitride films the median was 0.8 too, but that range was 0.5 to 1.6, and it predicted the changes between one laboratory's films no better than assuming none. In–Zn and In–Ga–Zn oxides read 0.45 to 0.75, and no oxide of Hf or Zr could be checked. Other temperatures are nearly unchecked, and the cold values can be much lower still, as Si₃N₄'s was at 100 K.", "numerical_tests": "In tests on three to fourteen oxide cells each, other k-points, a higher cutoff or HSE06 moved the value at 300 K by under 2%. Twice the atoms moved Al₂O₃'s by 2%, and SiO₂'s by −1 ± 8%. VASP's force constants, with our own sum, agreed within 3% in two cells.", "at_300_k_w_per_m_k": 0.724, "its_standard_error_over_the_cells": 0.03, "by_cell_at_300_k_w_per_m_k": {"1": 0.835, "2": 0.685, "3": 0.705, "4": 0.623, "5": 0.735, "6": 0.762}, "thermal_diffusivity_at_300_k_mm2_per_s": 0.312, "by_temperature_w_per_m_k": {"100 K": 0.378, "150 K": 0.51, "200 K": 0.605, "250 K": 0.674, "300 K": 0.724, "400 K": 0.79, "500 K": 0.827, "600 K": 0.85}}, "minimum_thermal_conductivity": {"method": "Cahill and Pohl's formula, for comparison, with the speeds of sound from Voigt's averages of VASP's r²SCAN+rVV10 elastic constants. For those a learned potential proposed how the ions follow a strain.", "known_error": "For about 75 oxides and nitrides, the value at 300 K was a median 1.0 times the measured one, and 0.7 to 1.6 for eight in ten. Such cells' Young's moduli average about a fifth under the measured ones, so the speeds are probably a tenth low.", "longitudinal_and_transverse_speeds_km_per_s": [4.24, 2.21], "at_300_k_w_per_m_k": 0.79, "at_high_temperature_w_per_m_k": 0.86}, "thermodynamics": {"method": "Our harmonic sums over the same r²SCAN+rVV10 modes of our DFT code, at constant volume.", "known_error": "They weren't checked against measurements. They leave out anharmonicity, expansion, the glass transition and the configurational entropy.", "heat_capacity_j_per_g_k": {"100 K": 0.135, "150 K": 0.198, "200 K": 0.247, "250 K": 0.283, "300 K": 0.311, "400 K": 0.347, "500 K": 0.368, "600 K": 0.381}, "vibrational_entropy_at_300_k_j_per_k_and_mole_of_atoms": 20.5, "zero_point_energy_mev_per_atom": 70.0}, "vibrations": {"method": "Our sums over the same harmonic r²SCAN+rVV10 modes and Allen–Feldman diffusivities of our DFT code, with the cells pooled. A participation ratio is 1 where all atoms share a mode's energy equally.", "known_error": "They weren't checked against measurements. In four cells of various glasses, VASP's wavenumbers agreed within about 5 cm⁻¹ (root mean square). So small a cell describes the lowest band poorly, and overstates a localised mode's participation ratio.", "columns": ["per cent of the modes", "their mean diffusivity in mm²/s", "per cent of the conductivity at 300 K", "their mean participation ratio at Γ", "per cent of the infrared intensity at Γ, by the Born charges of every cell"], "by_wavenumber_per_cm": {"0 to 100": [10.8, 0.512, 23.4, 0.25, 0.8], "100 to 200": [18.6, 0.337, 25.7, 0.33, 5.1], "200 to 300": [16.5, 0.278, 17.5, 0.38, 14.9], "300 to 400": [14.0, 0.284, 13.6, 0.35, 17.0], "400 to 500": [12.1, 0.223, 8.1, 0.27, 12.5], "500 to 600": [7.7, 0.197, 3.8, 0.19, 15.7], "600 to 700": [8.1, 0.251, 4.1, 0.2, 19.6], "700 to 800": [4.8, 0.277, 2.1, 0.2, 8.1], "800 to 900": [4.5, 0.239, 1.4, 0.18, 4.1], "900 to 1000": [3.0, 0.12, 0.4, 0.1, 2.1], "1000 to 1100": [0.1, 0.016, 0.0, 0.04, 0.1]}}, "dielectric_response": {"method": "Perturbation theory in r²SCAN+rVV10 by our DFT code, on a shifted 2×2×2 mesh, with the ions' part from the harmonic modes at Γ. One soft mode can dominate that part in a cell, so these are medians over every cell.", "known_error": "These weren't themselves checked against measurements. In 356 oxide cells both constants were a median 2% above those of a method in VASP, whose static constant erred by about 25% against measured oxides. That one was 1.6 to 1.8 times too high for five of nine films with much La or Zr, and only 0.4 to 0.6 of the four highest measured constants, those of Nb₂O₅, SrTa₂O₆, LaLuO₃ and a bismuth borate.", "electronic_dielectric_constant": 4.3, "static_dielectric_constant": 19.4, "mean_born_charges_e": {"O": -2.43, "Ta": 5.95, "Y": 4.16}}, "run_times": ["r²SCAN+rVV10 relaxation, perturbation theory with a field and Allen–Feldman sums in our DFT code, 6 runs (98 atoms): 460 to 626 s each on 16 vCPUs (AMD EPYC)."]}